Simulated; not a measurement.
{"formula": "C18H17NO", "space_group": "P-1", "property": "electric field gradients and quadrupole couplings", "method": {"name": "r²SCAN+rVV10", "program": "dft", "known_error": "In our tests on 74 crystals, 83 quadrupole couplings of various elements lay typically 10% from the measured ones, and within 25% four times in five, though small ones can be far off."}, "notes": ["The gradients are for atoms at rest. Vzz is the tensor's principal value of largest size. A coupling is the size of eQVzz/h, for the isotope's tabulated quadrupole moment Q (Stone, IAEA, INDC(NDS)-0833, 2021). A site's number counts its element's sites in the structure's order.", "Our tests had no ²H, and no ¹⁴N in a molecule. Where water or a CH₃, NH₃ or NH₄ group turns, a measured coupling is an average, and can be far smaller.", "The remaining notes are on the crystal's structure and ground state.", "In a crystal of molecules, the gap in r²SCAN+rVV10 was typically 35 to 45% narrower than by G₀W₀ in our tests."], "caution": "Some of these results are doubtful; see the notes after them.", "values": {"sites": {"C1": {"Vzz_1e21_V_per_m2": -0.83, "asymmetry": 0.97}, "C2": {"Vzz_1e21_V_per_m2": 2.42, "asymmetry": 0.32}, "C3": {"Vzz_1e21_V_per_m2": 2.6, "asymmetry": 0.74}, "C4": {"Vzz_1e21_V_per_m2": -0.88, "asymmetry": 0.47}, "C5": {"Vzz_1e21_V_per_m2": 2.91, "asymmetry": 0.13}, "C6": {"Vzz_1e21_V_per_m2": 3.14, "asymmetry": 0.1}, "C7": {"Vzz_1e21_V_per_m2": 3.44, "asymmetry": 0.67}, "C8": {"Vzz_1e21_V_per_m2": 2.23, "asymmetry": 0.34}, "C9": {"Vzz_1e21_V_per_m2": 3.03, "asymmetry": 0.08}, "C10": {"Vzz_1e21_V_per_m2": 2.89, "asymmetry": 0.25}, "C11": {"Vzz_1e21_V_per_m2": 2.92, "asymmetry": 0.08}, "C12": {"Vzz_1e21_V_per_m2": -2.69, "asymmetry": 0.15}, "C13": {"Vzz_1e21_V_per_m2": 2.65, "asymmetry": 0.12}, "C14": {"Vzz_1e21_V_per_m2": 2.76, "asymmetry": 0.47}, "C15": {"Vzz_1e21_V_per_m2": 3.03, "asymmetry": 0.03}, "C16": {"Vzz_1e21_V_per_m2": 3.04, "asymmetry": 0.12}, "C17": {"Vzz_1e21_V_per_m2": 3.21, "asymmetry": 0.37}, "C18": {"Vzz_1e21_V_per_m2": 2.53, "asymmetry": 0.29}, "H1": {"Vzz_1e21_V_per_m2": 2.76, "asymmetry": 0.02, "isotope": "2H", "quadrupole_coupling_size_MHz": 0.191, "highest_NQR_line_MHz": 0.144}, "H2": {"Vzz_1e21_V_per_m2": 2.7, "asymmetry": 0.03, "isotope": "2H", "quadrupole_coupling_size_MHz": 0.186, "highest_NQR_line_MHz": 0.141}, "H3": {"Vzz_1e21_V_per_m2": 2.87, "asymmetry": 0.06, "isotope": "2H", "quadrupole_coupling_size_MHz": 0.198, "highest_NQR_line_MHz": 0.152}, "H4": {"Vzz_1e21_V_per_m2": 2.9, "asymmetry": 0.06, "isotope": "2H", "quadrupole_coupling_size_MHz": 0.2, "highest_NQR_line_MHz": 0.153}, "H5": {"Vzz_1e21_V_per_m2": 2.94, "asymmetry": 0.07, "isotope": "2H", "quadrupole_coupling_size_MHz": 0.203, "highest_NQR_line_MHz": 0.156}, "H6": {"Vzz_1e21_V_per_m2": 2.68, "asymmetry": 0.03, "isotope": "2H", "quadrupole_coupling_size_MHz": 0.185, "highest_NQR_line_MHz": 0.14}, "H7": {"Vzz_1e21_V_per_m2": 2.88, "asymmetry": 0.04, "isotope": "2H", "quadrupole_coupling_size_MHz": 0.199, "highest_NQR_line_MHz": 0.151}, "H8": {"Vzz_1e21_V_per_m2": 2.72, "asymmetry": 0.01, "isotope": "2H", "quadrupole_coupling_size_MHz": 0.188, "highest_NQR_line_MHz": 0.142}, "H9": {"Vzz_1e21_V_per_m2": 2.86, "asymmetry": 0.05, "isotope": "2H", "quadrupole_coupling_size_MHz": 0.197, "highest_NQR_line_MHz": 0.151}, "H10": {"Vzz_1e21_V_per_m2": 2.8, "asymmetry": 0.06, "isotope": "2H", "quadrupole_coupling_size_MHz": 0.193, "highest_NQR_line_MHz": 0.148}, "H11": {"Vzz_1e21_V_per_m2": 2.82, "asymmetry": 0.05, "isotope": "2H", "quadrupole_coupling_size_MHz": 0.195, "highest_NQR_line_MHz": 0.148}, "H12": {"Vzz_1e21_V_per_m2": 2.89, "asymmetry": 0.06, "isotope": "2H", "quadrupole_coupling_size_MHz": 0.2, "highest_NQR_line_MHz": 0.152}, "H13": {"Vzz_1e21_V_per_m2": 2.86, "asymmetry": 0.08, "isotope": "2H", "quadrupole_coupling_size_MHz": 0.198, "highest_NQR_line_MHz": 0.152}, "H14": {"Vzz_1e21_V_per_m2": 2.68, "asymmetry": 0.09, "isotope": "2H", "quadrupole_coupling_size_MHz": 0.185, "highest_NQR_line_MHz": 0.143}, "H15": {"Vzz_1e21_V_per_m2": 2.84, "asymmetry": 0.05, "isotope": "2H", "quadrupole_coupling_size_MHz": 0.196, "highest_NQR_line_MHz": 0.15}, "H16": {"Vzz_1e21_V_per_m2": 2.86, "asymmetry": 0.07, "isotope": "2H", "quadrupole_coupling_size_MHz": 0.198, "highest_NQR_line_MHz": 0.152}, "H17": {"Vzz_1e21_V_per_m2": 2.68, "asymmetry": 0.08, "isotope": "2H", "quadrupole_coupling_size_MHz": 0.185, "highest_NQR_line_MHz": 0.142}, "O": {"Vzz_1e21_V_per_m2": -15.6, "asymmetry": 0.14, "isotope": "17O", "quadrupole_coupling_size_MHz": 9.66, "highest_NQR_line_MHz": 2.89}, "N": {"Vzz_1e21_V_per_m2": -8.87, "asymmetry": 0.12, "Vzz_axis": "at 89° to its shortest bond (to C)", "isotope": "14N", "quadrupole_coupling_size_MHz": 4.38, "highest_NQR_line_MHz": 3.42}}}, "structure": {"cell": {"a": 8.224, "b": 9.032, "c": 8.868, "alpha": 97.53, "beta": 101.28, "gamma": 90.86}, "sites": [["C", "2i", 0.0244, 0.1144, 0.3155], ["C", "2i", 0.012, 0.1196, 0.8712], ["C", "2i", 0.0737, 0.0253, 0.7694], ["C", "2i", 0.0757, 0.7744, 0.5986], ["C", "2i", 0.1763, 0.5416, 0.2612], ["C", "2i", 0.2, 0.5303, 0.1091], ["C", "2i", 0.2114, 0.7135, 0.7107], ["C", "2i", 0.2387, 0.0597, 0.7364], ["C", "2i", 0.2754, 0.4627, 0.3662], ["C", "2i", 0.2763, 0.2036, 0.7069], ["C", "2i", 0.3182, 0.4372, 0.0611], ["C", "2i", 0.3654, 0.956, 0.7439], ["C", "2i", 0.394, 0.3692, 0.3177], ["C", "2i", 0.414, 0.3534, 0.1643], ["C", "2i", 0.4329, 0.2457, 0.6873], ["C", "2i", 0.4434, 0.8577, 0.3043], ["C", "2i", 0.4689, 0.7539, 0.8982], ["C", "2i", 0.4769, 1.0009, 0.2753], ["H", "2i", -0.0044, 0.6794, 0.5374], ["H", "2i", 0.0796, 0.1704, 0.2341], ["H", "2i", 0.0815, 0.2199, 0.9324], ["H", "2i", 0.1083, 0.9032, 0.1019], ["H", "2i", 0.0811, 0.6113, 0.2971], ["H", "2i", 0.1286, 0.0823, 0.4011], ["H", "2i", 0.1264, 0.5932, 0.0262], ["H", "2i", 0.1274, 0.8283, 0.5137], ["H", "2i", 0.1806, 0.2849, 0.7027], ["H", "2i", 0.2604, 0.4733, 0.486], ["H", "2i", 0.3357, 0.4304, 0.9424], ["H", "2i", 0.3201, 0.8263, 0.3186], ["H", "2i", 0.3799, 0.081, 0.2669], ["H", "2i", 0.4058, 0.6997, 0.975], ["H", "2i", 0.4586, 0.3592, 0.6689], ["H", "2i", 0.4712, 0.3087, 0.4007], ["H", "2i", 0.4607, 0.1487, 0.0316], ["O", "2i", 0.2054, 0.585, 0.7411], ["N", "2i", 0.3419, 0.8101, 0.7822]], "relaxed_in": "r²SCAN+rVV10", "starting_structure": "a measured one from the Crystallography Open Database"}, "ground_state": {"method": "r²SCAN+rVV10", "program": "dft", "energy_above_hull_meV_per_atom": 166, "magnetic_order": "none"}, "notes_on_the_results": {"notes": ["By Löwdin's projections, N's p orbital along the axis of Vzz holds 1.59 electrons, and the two across it 1.18 each on average. These counts move charge from anions to cations, so they compare only between sites with like neighbours, and to about 0.03 electron. In our tests such counts followed large changes of a gradient, but not always those of about 10%.", "Where the asymmetry is near 1, Vzz's sign and axis say little.", "The remaining notes are on the crystal's structure and ground state.", "Its volume ends 6% smaller than in the measured structure from which it began. The calculation leaves out thermal and zero-point expansion."]}, "run_times": {"this_property": ["r²SCAN+rVV10 single point with electric field gradients (74 atoms, 64 k-points): 28 s on 16 vCPUs (AMD EPYC).", "r²SCAN+rVV10 single point (74 atoms, 64 k-points): 61 s on 16 vCPUs (AMD EPYC).", "Together these used 24 vCPU-minutes."]}}